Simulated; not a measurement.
{"formula": "Zr4FeN2", "space_group": "Cmcm", "property": "plasma frequency and Fermi velocity", "method": {"name": "r²SCAN", "program": "The DFT code and BoltzTraP2 26.3.1", "known_error": "In our tests on 28 metals, its plasma frequencies missed the measured ones by 13% in the median and were mostly too high, most of all in the magnets Fe and FeSn, at 1.7 and 2.6 times the measured."}, "notes": ["BoltzTraP2 interpolated the bands from 615 irreducible k-points. The sums over the Fermi surface are at 300 K, without spin–orbit coupling. The plasma frequency is Drude's, unscreened. All electrons are taken to have one mean free path λ, which isn't calculated. Correlations that make electrons heavier are left out.", "These are the figures of the magnetic order that is given, and can change much with that order.", "The remaining notes are on the crystal's structure and ground state.", "r²SCAN can give a metal moments that are too large, or that the real one lacks, and can choose the wrong order."], "values": {"plasma_frequency_eV": 2.03, "rms_fermi_velocity_1e5_m_per_s": 2.43, "resistivity_times_mean_free_path_1e-16_ohm_m2": 30.8, "lowest_plasma_frequency_eV": 0.99, "highest_plasma_frequency_eV": 2.74, "resistivity_times_mean_free_path_along_best_axis_1e-16_ohm_m2": 17.9, "resistivity_times_mean_free_path_along_worst_axis_1e-16_ohm_m2": 112}, "structure": {"cell": {"a": 3.3, "b": 11.034, "c": 11.639}, "sites": [["Zr", "4a", 0, 0, 0], ["Zr", "4c", 0, 0.4321, 0.25], ["Zr", "8f", 0, 0.2691, 0.6113], ["Fe", "4c", 0, 0.1088, 0.25], ["N", "8f", 0, 0.3668, 0.0582]], "relaxed_in": "r²SCAN", "starting_structure": "a calculated one from the Alexandria database"}, "ground_state": {"method": "r²SCAN", "program": "dft", "energy_above_hull_meV_per_atom": 46, "magnetic_order": "antiferromagnetic"}, "notes_on_the_results": {"notes": ["The plasma frequency is 2.74 eV along a, 1.97 along c and 0.99 along b, with a root mean square of 2.03. On their own k-mesh, these sums have 0.40 states per eV and atom at the Fermi level.", "The resistivity times λ is 17.9 × 10⁻¹⁶ Ω m² along a, 30.7 along c and 112 along b, with a harmonic mean of 30.8."]}, "run_times": {"this_property": ["r²SCAN single point with band energies, 8 runs (28 atoms, 240 k-points, spin-polarised): from 92 s (bands at 44 k-points) to 3.0 min (bands at 320 k-points) on 16 vCPUs (AMD EPYC), summing to 18 min.", "BoltzTraP2, band interpolation and Boltzmann transport, 4 runs (28 atoms, 26 bands): from 4 s (44 irreducible k-points) to 9 s (615 irreducible k-points) on 4 vCPUs (AMD EPYC), summing to 21 s.", "Together these used 4.8 vCPU-hours."]}}